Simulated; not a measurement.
{"formula": "C6H4CuN6O4", "space_group": "C2/m", "property": "magnetic ground state among collinear orders", "method": {"name": "r²SCAN+rVV10", "program": "dft", "known_error": "On insulators without a U in our tests, it told rightly whether a magnet has a net moment or is an antiferromagnet in 124 of 135, missed measured ordered moments by 0.4 μB on average, and gave an order to 9 of 22 that really have none. Its competing phases and elements may have used one too. Put on one zero, their energies agreed within 0.13 meV per atom in nine of ten, but about one magnetic run in fifty ended in another state."}, "notes": ["The moments are spins alone, and a site's is that within a sphere whose radius is about 0.4 of its atom's shortest bond.", "A label such as N3 counts that element's sites, in the structure's order.", "Without a U, the gap in r²SCAN+rVV10 of a compound with moments on an open d shell can be several times too narrow."], "caution": "Some of these results are doubtful; see the notes after them.", "values": {"magnetic_order": "antiferromagnetic", "kind_of_order_is_decided_in_this_method": true, "net_moment_μB_per_formula_unit": 0.0, "site_moments_μB": {"Cu": [0.65, -0.65], "N3": [0.05, -0.05], "N4": [0.05, -0.05]}, "list_of_orders": [{"order": "the ground state's order (spins opposed in all of the Cu–Cu pairs at 3.83 Å, none at 7.18 Å and all at 9.36 Å)", "energy_meV_per_magnetic_atom": -17.0}, {"order": "spins opposed in all of the Cu–Cu pairs at 3.83 Å, none at 7.18 Å and none at 9.36 Å", "energy_meV_per_magnetic_atom": -17.0}, {"order": "spins opposed in all of the Cu–Cu pairs at 3.83 Å, all at 7.18 Å and none at 9.36 Å", "energy_meV_per_magnetic_atom": -17.0}, {"order": "spins opposed in all of the Cu–Cu pairs at 3.83 Å, all at 7.18 Å and all at 9.36 Å", "energy_meV_per_magnetic_atom": -17.0}, {"order": "parallel spins", "energy_meV_per_magnetic_atom": 0}]}, "structure": {"cell": {"a": 18.744, "b": 7.639, "c": 7.187, "beta": 107.51}, "sites": [["Cu", "4e", 0.25, 0.25, 0], ["C", "4i", 0.0476, 0, 0.7783], ["C", "4i", 0.3169, 0, 0.5309], ["C", "8j", 0.0943, 0.1457, 0.822], ["C", "8j", 0.1939, 0.354, 0.5917], ["O", "8j", 0.0632, 0.1424, 0.3385], ["O", "8j", 0.1667, 0.3575, 0.1825], ["N", "4i", 0.031, 0, 0.3035], ["N", "4i", 0.3293, 0, 0.7328], ["N", "8j", 0.1645, 0.0895, 0.8876], ["N", "8j", 0.2113, 0.4104, 0.7742], ["H", "8j", 0.0805, 0.2828, 0.8092], ["H", "8j", 0.1879, 0.2173, 0.5536]], "relaxed_in": "r²SCAN+rVV10", "starting_structure": "a measured one from the Crystallography Open Database"}, "ground_state": {"method": "r²SCAN+rVV10", "program": "dft", "energy_above_hull_meV_per_atom": 557}, "notes_on_the_results": {"notes": ["By their coarse meshes of k-points, the list's energies can be several meV off.", "Spins are opposed in all of the Cu–Cu pairs at 3.82 Å. The spins form alternating (110) layers, 3.5 Å apart.", "This is the lowest state found from 11 collinear starts. The list's distances and energies, per Cu, are from rougher runs with fewer k-points, on the structure relaxed from parallel spins. With the two compared states relaxed and with the full k-points, this state lies 18.0 meV per Cu below parallel spins. The list leaves out further states, from −8.7 up."]}}